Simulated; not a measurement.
{"formula": "Ni3Rh2", "space_group": "Immm", "property": "Bader charges", "method": {"name": "r²SCAN, with Bader's analysis of the density", "program": "our DFT code", "known_error": "In our tests on over 100 crystals, our DFT code's and VASP's mean charges of an element differed by 0.01 e in the median, and by about 0.3 e at most, in perchlorates, where our DFT code's match a calculation with all the electrons."}, "notes": ["A Bader charge is not an oxidation state: in a salt it's usually smaller, and in an alloy it also counts how the atoms share the space.", "Our own script averages the atoms' charges, and gives any maximum of the density on a bond between two like atoms of a non-metal or metalloid to those atoms.", "Electrons between the atoms, as in an electride, count as an atom's unless the density has a maximum there.", "The remaining notes are on the crystal's structure and ground state.", "r²SCAN can give a metal moments that are too large, or that the real one lacks, and can choose the wrong order."], "caution": "The crystal's structure or ground state is in some doubt; see the notes after the results.", "values": {"mean_charges_e": {"Ni": 0.15, "Rh": -0.23}, "mean_basin_volumes_Å3": {"Ni": 10.6, "Rh": 14.4}}, "structure": {"cell": {"a": 2.602, "b": 3.61, "c": 12.872}, "sites": [["Ni", "2a", 0, 0, 0], ["Ni", "4i", 0, 0, 0.2006], ["Rh", "4i", 0, 0, 0.3968]], "relaxed_in": "r²SCAN", "starting_structure": "a calculated one from the Alexandria database"}, "ground_state": {"method": "r²SCAN", "program": "our DFT code", "energy_above_hull_meV_per_atom": 18, "magnetic_order": "ferromagnetic"}, "notes_on_the_results": {"notes": ["The remaining notes are on the crystal's structure and ground state.", "The ground state leaves out spin–orbit coupling, which is strong on Rh, and can change or remove the moments, and with them the order and any gap."]}, "run_times": {"this_property": ["Our DFT code, r²SCAN single point with Bader charges (5 atoms, 1,620 k-points, spin-polarised): 64 s on 4 vCPUs (AMD EPYC)."]}}